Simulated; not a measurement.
{"material": "amorphous SiO₂/largely crystalline HfO₂ with an oxide layer of 50% In and 50% U", "family": "dipole layers between amorphous silica and largely crystalline hafnia", "design": {"dopant": "U", "codopant": "In", "share": 50}, "added_cations_1e14_per_cm2": {"In": 3.63, "U": 3.63}, "method": "Learned potentials made this structure. NEP89 quenched the two films, and PET-MAD relaxed them, and then, with every mass set to 25 u, melted the middle of the stack at 5000 K, held it at 3200 K for 4.5 ps, cooled it to 1400 K in 9 ps and then to 100 K, and relaxed it. r²SCAN at 500 eV (PAW, Γ point, dipole correction) then relaxed it for up to 12 steps, towards 0.12 eV/Å. Atoms tagged 0 stayed where the potentials put them, and those tagged 2 moved as one body. The undoped stacks' and crystalline oxides' values were calculated beforehand in the DFT code, with the same PAW files. A threshold shift is the vacuum step of a blank, which is the same stack with a layer of HfO₂, less this stack's.", "check_against_measurements": "This method missed its check: for six elements, differences between mean shifts were 0.32 V off, where 0.25 was allowed and predicting no change gives 0.44. That supports a large change's direction, and not its size. The other quantities are unchecked. No measured shift was compared for In. No measured shift was compared for U.", "limits": "There is no silicon channel, gate metal or fixed charge, and the layer was put at the interface by hand. The potentials have no explicit long-range electrostatics. PET-MAD's energies favour large dipoles more than r²SCAN's do, so it probably exaggerates differences between layers. The slab's free faces can set its gap. The melt's height is fixed by an assumed volume for each oxide, which the added thickness mostly repeats.", "note": "This is one small glass. Its step scatters from glass to glass by 0.6 to 1.2 V, depending on the layer, so only the mean of many is a prediction. A state's shares are as the DFT code divides it among the atoms, and another division would give other shares.", "zero_of_the_shifts": "The blank only adds HfO₂ to HfO₂, which should shift nothing, yet its vacuum step lies 0.26 ± 0.05 V from that of the stack with no layer, for an unknown cause. So the zero of these shifts is unsure by about that much, and those from the blank were mostly more negative than the measured ones. This layer's mean shift is negative from the blank and positive from the stack with no layer, so the calculation doesn't show which way it moves a threshold.", "threshold_shift_of_all_cells_V": {"mean": -0.14, "standard_error": 0.062, "cells": 125, "mean_from_the_stack_with_no_layer": 0.115}, "r2SCAN": {"vacuum_step_hafnia_less_silica_eV": -2.018, "slab_gap_eV": 1.913, "highest_filled_state_shares": {"Si": 0.03, "O": 0.95, "Hf": 0.0, "U": 0.0, "In": 0.01}, "lowest_empty_state_shares": {"Si": 0.0, "O": 0.09, "Hf": 0.0, "U": 0.9, "In": 0.0}, "threshold_shift_V": 0.475, "largest_force_left_eV_per_angstrom": 0.153, "dopants": {"In": {"effective_coordination_number": 4.71, "oxygen_bond_angstrom": 2.118, "share_of_its_oxygens_on_Si": 0.33, "share_of_its_oxygens_on_Hf": 0.5}, "U": {"effective_coordination_number": 4.16, "oxygen_bond_angstrom": 1.999, "share_of_its_oxygens_on_Si": 0.24, "share_of_its_oxygens_on_Hf": 0.35}}, "Si_O_Si_bridges": 43, "oxygens_on_one_Si": 10, "O_O_bonds": 0}, "structure_from_the_learned_potentials": {"cell_angstrom": [10.5, 10.5, 30.0], "elements": "Si O Si Si Si O O O O Si O O Si O O O O O Si O O Si O O Si Si O Si O Si O O O O Si O O Si O Si O O O Si Si O Si Si Si O Si O O O Si O O O O O O O O Si O O O O O Si O O Hf O Hf O O O O O O Hf O O O Hf Hf O Hf O O Hf Hf Hf O O Hf O Hf O O Hf Hf Hf O Hf O O O Hf O O Hf Hf Hf O O O O O O Hf O O Hf O O O O O O O O O O Hf O O Hf Hf O O O O O O U O O O O U O In U O In O O O In In O O O O O U O O", "tags": "00001001110001000001110011011001110110111000011011000011100110111100100022121212221221212222211121112112212222112212212112211122222111111211111111111111111111111111111111", "positions_angstrom": [[8.664, 9.329, 6.365], [10.185, 8.838, 6.304], [7.684, 6.596, 6.218], [7.259, 2.282, 8.644], [3.626, 9.454, 13.814], [2.057, 10.131, 6.286], [5.978, 1.662, 7.851], [4.453, 5.683, 13.113], [5.76, 7.626, 11.896], [2.851, 2.401, 9.219], [9.453, 3.037, 5.372], [3.985, 9.291, 7.762], [4.941, 5.082, 6.392], [9.778, 10.096, 10.056], [10.035, 4.465, 7.621], [1.264, 8.725, 8.35], [8.048, 9.364, 7.885], [1.68, 3.224, 8.418], [7.469, 8.053, 8.685], [3.374, 0.056, 12.616], [3.531, 7.502, 9.771], [10.276, 2.104, 12.789], [6.226, 5.941, 5.875], [8.746, 0.332, 5.755], [5.325, 4.424, 9.348], [5.732, 6.006, 12.145], [8.416, 2.32, 7.529], [8.58, 0.396, 10.832], [4.174, 3.297, 9.447], [5.539, 1.998, 6.305], [4.389, 0.881, 6.034], [1.697, 5.628, 12.324], [0.515, 7.82, 10.717], [7.743, 1.309, 9.82], [3.386, 0.126, 7.076], [2.518, 1.951, 10.738], [0.482, 5.036, 10.042], [2.026, 5.938, 6.239], [9.064, 1.295, 12.065], [6.44, 8.8, 11.037], [6.793, 3.722, 9.195], [6.88, 1.986, 5.382], [7.811, 8.13, 5.617], [4.512, 8.522, 9.063], [0.859, 4.606, 8.535], [1.015, 3.575, 18.983], [2.219, 0.657, 11.659], [1.22, 8.806, 6.729], [0.291, 5.053, 11.667], [5.448, 5.298, 10.706], [9.922, 4.499, 5.992], [8.8, 5.603, 5.596], [1.813, 5.718, 7.84], [5.887, 7.891, 8.544], [8.482, 6.359, 13.378], [8.036, 7.979, 13.448], [7.37, 10.03, 11.657], [4.932, 5.23, 7.995], [3.539, 5.602, 5.773], [1.852, 9.979, 10.594], [1.037, 1.092, 12.658], [0.9, 5.006, 5.475], [5.232, 9.518, 10.221], [0.644, 9.144, 9.85], [7.713, 8.093, 10.253], [9.558, 5.948, 12.218], [4.967, 3.49, 6.081], [1.839, 7.519, 5.986], [7.104, 5.598, 12.882], [8.409, 1.913, 5.958], [7.998, 6.759, 7.833], [3.024, 1.074, 8.319], [6.358, 5.258, 23.103], [7.47, 3.508, 22.812], [7.527, 1.214, 19.256], [10.191, 0.005, 22.615], [4.171, 3.536, 14.649], [7.801, 1.759, 24.626], [6.274, 1.645, 20.963], [4.992, 1.755, 24.578], [10.19, 3.501, 22.61], [3.694, 0.005, 24.201], [0.361, 0.826, 16.443], [2.222, 0.004, 22.809], [7.472, 0.01, 22.813], [4.831, 10.34, 20.596], [1.106, 1.755, 23.092], [6.005, 5.267, 20.78], [1.108, 8.755, 23.094], [2.55, 8.756, 24.624], [2.549, 1.758, 24.617], [8.946, 3.505, 24.199], [1.108, 5.254, 23.092], [10.149, 3.503, 20.477], [8.367, 1.74, 17.482], [5.988, 10.343, 18.874], [6.359, 8.759, 23.101], [9.008, 7.251, 20.005], [0.438, 6.989, 20.222], [6.479, 3.03, 18.807], [4.942, 0.008, 22.618], [4.569, 7.252, 20.537], [0.607, 2.76, 15.857], [8.945, 0.007, 24.201], [7.803, 5.256, 24.628], [2.286, 2.044, 19.05], [10.244, 1.756, 24.571], [4.992, 5.256, 24.577], [2.22, 7.005, 22.81], [6.356, 1.758, 23.102], [7.263, 9.404, 16.502], [10.403, 8.658, 16.879], [3.695, 7.004, 24.202], [3.692, 3.505, 24.201], [10.447, 0.092, 20.338], [10.189, 7.004, 22.611], [4.992, 8.755, 24.574], [4.994, 1.228, 16.829], [2.549, 5.255, 24.623], [2.441, 2.366, 16.996], [3.535, 8.926, 20.596], [8.948, 7.005, 24.202], [7.802, 8.761, 24.628], [9.038, 1.73, 20.478], [5.192, 3.326, 20.329], [2.883, 6.385, 19.952], [4.941, 7.006, 22.618], [10.244, 5.253, 24.567], [4.941, 3.505, 22.619], [2.221, 3.507, 22.806], [10.244, 8.75, 24.57], [3.515, 9.174, 17.893], [0.775, 8.834, 20.933], [6.093, 8.753, 21.08], [1.028, 1.814, 20.907], [9.192, 10.274, 16.845], [0.659, 5.198, 21.044], [7.47, 7.009, 22.818], [8.039, 3.836, 17.4], [7.509, 6.22, 19.423], [5.007, 7.641, 16.05], [9.922, 4.076, 16.708], [1.673, 3.961, 14.648], [8.968, 10.166, 18.98], [1.333, 0.264, 18.852], [3.061, 9.871, 15.262], [4.582, 3.035, 16.444], [0.694, 6.428, 18.293], [3.522, 5.062, 16.55], [8.037, 5.935, 17.557], [0.048, 3.496, 12.027], [7.326, 9.808, 14.094], [8.604, 4.37, 19.524], [2.424, 5.245, 18.307], [5.332, 9.011, 17.221], [6.491, 3.829, 16.206], [1.746, 9.743, 16.838], [5.782, 7.281, 18.886], [1.488, 6.509, 15.408], [2.997, 8.017, 13.33], [2.392, 7.443, 11.435], [10.012, 6.51, 16.525], [9.015, 6.005, 14.828], [6.806, 1.003, 14.476], [9.129, 10.101, 14.795], [5.275, 9.385, 13.935], [3.807, 3.699, 18.921], [2.845, 5.57, 14.441], [3.82, 1.62, 20.299], [9.946, 2.357, 14.322]]}, "structure_after_r2SCAN": {"cell_angstrom": [10.5, 10.5, 30.0], "elements": "Si O Si Si Si O O O O Si O O Si O O O O O Si O O Si O O Si Si O Si O Si O O O O Si O O Si O Si O O O Si Si O Si Si Si O Si O O O Si O O O O O O O O Si O O O O O Si O O Hf O Hf O O O O O O Hf O O O Hf Hf O Hf O O Hf Hf Hf O O Hf O Hf O O Hf Hf Hf O Hf O O O Hf O O Hf Hf Hf O O O O O O Hf O O Hf O O O O O O O O O O Hf O O Hf Hf O O O O O O U O O O O U O In U O In O O O In In O O O O O U O O", "tags": "00001001110001000001110011011001110110111000011011000011100110111100100022121212221221212222211121112112212222112212212112211122222111111211111111111111111111111111111111", "positions_angstrom": [[8.664, 9.329, 6.365], [10.185, 8.838, 6.304], [7.684, 6.596, 6.218], [7.259, 2.282, 8.644], [3.683, 9.454, 13.804], [2.057, 10.131, 6.286], [5.978, 1.662, 7.851], [4.435, 5.807, 13.0], [5.8, 7.699, 11.907], [2.854, 2.404, 9.216], [9.453, 3.037, 5.372], [3.985, 9.291, 7.762], [4.941, 5.082, 6.392], [9.823, 10.078, 10.032], [10.035, 4.465, 7.621], [1.264, 8.725, 8.35], [8.048, 9.364, 7.885], [1.68, 3.224, 8.418], [7.469, 8.053, 8.685], [3.473, 0.121, 12.654], [3.552, 7.503, 9.797], [10.317, 2.042, 12.801], [6.226, 5.941, 5.875], [8.746, 0.332, 5.755], [5.328, 4.429, 9.338], [5.746, 6.068, 12.083], [8.416, 2.32, 7.529], [8.632, 0.39, 10.787], [4.17, 3.308, 9.462], [5.539, 1.998, 6.305], [4.389, 0.881, 6.034], [1.729, 5.527, 12.33], [0.553, 7.799, 10.722], [7.787, 1.325, 9.811], [3.386, 0.126, 7.076], [2.53, 1.942, 10.74], [0.495, 4.995, 10.05], [2.026, 5.938, 6.239], [9.134, 1.235, 12.046], [6.454, 8.827, 10.978], [6.792, 3.717, 9.203], [6.88, 1.986, 5.382], [7.811, 8.13, 5.617], [4.512, 8.522, 9.063], [0.859, 4.606, 8.535], [1.028, 3.33, 18.745], [2.284, 0.649, 11.679], [1.22, 8.806, 6.729], [0.316, 4.987, 11.665], [5.473, 5.361, 10.652], [9.922, 4.499, 5.992], [8.8, 5.603, 5.596], [1.813, 5.718, 7.84], [5.887, 7.891, 8.544], [8.501, 6.318, 13.302], [8.135, 7.942, 13.357], [7.393, 10.047, 11.593], [4.932, 5.23, 7.995], [3.539, 5.602, 5.773], [1.893, 9.96, 10.639], [1.11, 1.071, 12.703], [0.9, 5.006, 5.475], [5.241, 9.55, 10.189], [0.694, 9.126, 9.862], [7.729, 8.084, 10.245], [9.582, 5.898, 12.166], [4.967, 3.49, 6.081], [1.839, 7.519, 5.986], [7.1, 5.605, 12.821], [8.409, 1.913, 5.958], [7.998, 6.759, 7.833], [3.024, 1.074, 8.319], [6.498, 5.086, 22.919], [7.61, 3.336, 22.629], [7.616, 1.068, 19.077], [10.331, -0.166, 22.431], [4.141, 3.61, 14.458], [7.94, 1.587, 24.443], [6.398, 1.484, 20.78], [5.131, 1.583, 24.395], [10.33, 3.329, 22.427], [3.834, -0.167, 24.018], [0.437, 0.667, 16.414], [2.361, -0.168, 22.626], [7.611, -0.162, 22.629], [4.964, 10.132, 20.404], [1.246, 1.583, 22.908], [6.095, 5.106, 20.601], [1.248, 8.583, 22.91], [2.689, 8.584, 24.44], [2.689, 1.586, 24.434], [9.086, 3.333, 24.016], [1.248, 5.082, 22.909], [10.2, 3.344, 20.29], [8.456, 1.624, 17.318], [6.082, 10.221, 18.645], [6.499, 8.587, 22.917], [9.054, 7.105, 19.85], [0.462, 6.827, 20.108], [6.477, 2.874, 18.595], [5.082, -0.164, 22.435], [4.644, 7.074, 20.367], [0.605, 2.601, 15.861], [9.085, -0.164, 24.018], [7.942, 5.084, 24.445], [2.366, 1.833, 18.979], [10.383, 1.584, 24.387], [5.132, 5.085, 24.393], [2.36, 6.833, 22.627], [6.495, 1.586, 22.918], [7.305, 9.258, 16.283], [10.466, 8.493, 16.744], [3.834, 6.832, 24.019], [3.832, 3.333, 24.018], [10.509, -0.083, 20.196], [10.328, 6.832, 22.427], [5.132, 8.583, 24.39], [5.139, 1.155, 16.545], [2.689, 5.083, 24.439], [2.615, 2.156, 16.898], [3.651, 8.75, 20.54], [9.088, 6.834, 24.018], [7.942, 8.59, 24.444], [9.131, 1.568, 20.318], [5.277, 3.154, 20.192], [2.95, 6.244, 19.809], [5.081, 6.834, 22.434], [10.384, 5.082, 24.384], [5.081, 3.334, 22.435], [2.361, 3.335, 22.622], [10.384, 8.579, 24.386], [3.624, 9.142, 17.856], [0.862, 8.666, 20.758], [6.243, 8.589, 20.884], [1.123, 1.66, 20.739], [9.254, 10.105, 16.701], [0.769, 5.002, 20.845], [7.61, 6.837, 22.634], [8.061, 3.722, 17.254], [7.529, 6.115, 19.257], [4.893, 7.464, 16.013], [9.941, 3.998, 16.607], [1.645, 3.775, 14.645], [9.027, 10.011, 18.839], [1.421, 0.063, 18.751], [3.181, 9.817, 15.308], [4.616, 2.944, 16.42], [0.718, 6.252, 18.177], [3.636, 4.834, 16.549], [8.025, 5.781, 17.411], [0.062, 3.442, 12.055], [7.406, 9.765, 13.955], [8.641, 4.196, 19.353], [2.41, 5.043, 18.253], [5.338, 8.964, 16.955], [6.457, 3.689, 16.057], [1.8, 9.571, 16.787], [5.823, 7.167, 18.709], [1.633, 6.322, 15.342], [2.967, 8.102, 13.291], [2.415, 7.383, 11.465], [10.116, 6.352, 16.372], [9.003, 5.91, 14.751], [6.952, 0.976, 14.261], [9.21, 10.076, 14.688], [5.314, 9.339, 14.078], [3.808, 3.53, 18.886], [2.943, 5.278, 14.375], [3.938, 1.416, 20.16], [9.943, 2.256, 14.338]]}, "run_times": ["melt and quench of 2 cells with the learned potential PET-MAD, 64 runs (170 atoms): 2,720 to 5,560 s each on 4 vCPUs (AMD EPYC, Intel Xeon).", "r²SCAN relaxation, 128 runs (170 atoms): 458 to 3,159 s each on 16 vCPUs (AMD EPYC, Intel Xeon).", "HSE06 single point, 4 runs (170 atoms): 828 to 1,350 s each on 16 vCPUs (AMD EPYC, Intel Xeon)."]}